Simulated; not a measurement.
{"formula": "CmIr3P", "space_group": "I4mm", "property": "electric field gradients and quadrupole couplings", "method": {"name": "r²SCAN", "program": "dft", "known_error": "These runs use the DFT code's usual PAW data, as the ground state did."}, "notes": ["The gradients are for atoms at rest. Vzz is the tensor's principal value of largest size. A coupling is the size of eQVzz/h, for the isotope's tabulated quadrupole moment Q (Stone, IAEA, INDC(NDS)-0833, 2021). A site's number counts its element's sites in the structure's order.", "Spin–orbit coupling is left out, which can move the gradients at and beside Cm and Ir. In our tests it moved some heavy elements' by next to nothing, and Bi's in Bi₂Se₃ by over half.", "The gradients are those of the magnetic state, whose order, uneven filling of the orbitals or slight distortion can give a site a gradient or an asymmetry that the structure's symmetry forbids. Where it makes a site's atoms differ, the largest is given. An NQR line leaves out the hyperfine field of that order, which would split it.", "The remaining notes are on the crystal's structure and ground state.", "Nearly all the compounds of Cm from which the hull is built are copies of like elements' compounds, so a missing competing phase is likelier than usual.", "r²SCAN can choose the wrong magnetic order in a metal."], "caution": "Some of these results are doubtful; see the notes after them.", "values": {"sites": {"Cm": {"Vzz_1e21_V_per_m2": null}, "Ir1": {"Vzz_1e21_V_per_m2": -12.5, "asymmetry": 0.0, "Vzz_axis": "along c (towards a neighbouring P)", "isotope": "191Ir", "quadrupole_coupling_size_MHz": 247, "highest_NQR_line_MHz": 124}, "Ir2": {"Vzz_1e21_V_per_m2": 9.74, "asymmetry": 0.22, "Vzz_axis": "along c", "isotope": "191Ir", "quadrupole_coupling_size_MHz": 192, "highest_NQR_line_MHz": 96.8}, "P": {"Vzz_1e21_V_per_m2": -3.95, "asymmetry": 0.0}}}, "structure": {"cell": {"a": 3.996, "c": 10.562}, "sites": [["Cm", "2a", 0, 0, 0], ["Ir", "2a", 0, 0, 0.4194], ["Ir", "4b", 0, 0.5, 0.2452], ["P", "2a", 0, 0, 0.6308]], "relaxed_in": "r²SCAN", "starting_structure": "a guess, made by putting other elements into another crystal's structure, with its cell estimated from like compounds, by learned potentials and a fit to DFT's volumes"}, "ground_state": {"method": "r²SCAN", "program": "dft", "energy_above_hull_meV_per_atom": 0, "magnetic_order": "ferromagnetic", "kind_of_order_is_decided_in_this_method": false}, "notes_on_the_results": {"notes": ["In 10²¹ V/m², Vzz comes out as +12.8 (asymmetry 0.00) at Cm. That isn't given as a value, since the f shell may be partly filled, and this calculation can't be relied on for which of its orbitals are filled.", "By Löwdin's projections in the DFT code, Ir1's d orbitals hold 8.00 electrons, and dxy + dx²−y² − (dxz + dyz)/2 − dz² is +0.29, with z along the axis of Vzz; Ir2's d orbitals hold 8.05 electrons, and dxy + dx²−y² − (dxz + dyz)/2 − dz² is −0.16, with z along the axis of Vzz. These counts move charge from anions to cations, so they compare only between sites with like neighbours, and to about 0.03 electron. A positive imbalance makes Vzz more positive, but uneven p orbitals, which aren't counted, often outweigh it.", "The gradient at Ir1 and Ir2 is less sure than the known error says.", "At P, a coarser mesh of k-points may change the gradient by up to a quarter, or by 0.04 × 10²¹ V/m² where it is small.", "The remaining notes are on the crystal's structure and ground state.", "The magnetic order is undecided, since the lowest states are too close to rank with confidence."]}, "run_times": {"this_property": ["r²SCAN single point with electric field gradients (5 atoms, 5,400 k-points, spin-polarised): 2.6 min on 4 vCPUs (Intel Xeon).", "r²SCAN single point with electric field gradients on a coarser k-mesh as a check (5 atoms, 2,304 k-points, spin-polarised): 3.6 min on 4 vCPUs (Intel Xeon).", "r²SCAN single point (5 atoms, 1,176 k-points, spin-polarised): 44 s on 4 vCPUs (AMD EPYC).", "Together these used 28 vCPU-minutes."]}}